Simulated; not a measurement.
{"formula": "Ti2MnSi2", "space_group": "P4/mbm", "property": "relaxed structure and formation energy", "method": {"name": "r²SCAN", "program": "dft", "known_error": "On magnetic metals in our tests, it missed measured formation enthalpies by 0.08 eV per atom and volumes by 2% on average. Its competing phases and elements may have used any of our builds. Put on one zero, their energies agreed within 0.13 meV per atom in nine of ten, but about one magnetic run in fifty ended in another state."}, "notes": ["A learned potential took the relaxation's first steps, and DFT finished it. No distortion of lower symmetry was looked for, except any that an order of spins or orbitals brings, so the crystal may be unstable against one.", "The hull is built from a list of measured and predicted phases of these elements, in the same method. Most of those were relaxed by a learned potential and then loosely by DFT, which in a few left the potential's cell as it was.", "In our tests the cohesive energies of 22 transition metals missed by 0.4 eV per atom on average, and a compound carries its elements' errors in proportion.", "The states at the Fermi level are averaged over about 0.1 eV.", "The formation energy is relative to ω-Ti (lower in r²SCAN than its usual form), antiferromagnetic δ-Mn (lower in r²SCAN than its usual form) and diamond Si.", "Our list of phases has no other structure of this formula, so none was compared.", "r²SCAN can give a metal moments that are too large, or that the real one lacks, and can choose the wrong order."], "values": {"formation_energy_eV_per_atom": -0.692, "energy_above_hull_meV_per_atom": 27, "cohesive_energy_eV_per_atom": 5.08, "band_gap_eV": 0.0, "states_at_fermi_level_per_eV_per_atom": 0.49, "unenhanced_sommerfeld_coefficient_mJ_per_K2_per_mol_of_atoms": 1.15, "density_g_per_cm3": 4.74, "volume_Å3_per_atom": 14.5, "magnetic_order": "ferromagnetic", "kind_of_order_is_decided_in_this_method": true, "net_moment_μB_per_formula_unit": 2.14, "dimensions_of_bonding": 3, "is_polar": false, "nearest_neighbours_Å": {"Si–Si": 2.35, "Mn–Si": 2.49, "Ti–Si": 2.53}, "neighbours": {"Ti": "6 Si (2 at 2.53 and 4 at 2.64 Å), 4 Mn at 2.96 Å and 5 Ti (1 at 3.08 and 4 at 3.33 Å)", "Mn": "4 Si at 2.49 Å and 8 Ti at 2.96 Å [distorted cuboctahedron]", "Si": "1 Si at 2.35 Å, 2 Mn at 2.49 Å and 6 Ti (2 at 2.53 and 4 at 2.64 Å)"}, "shortest_distances_of_other_pairs_Å": {"Mn–Mn": 3.59}, "lowest_mixture_of_other_formulas": [{"formula": "TiMnSi", "space_group": "P-62m", "share_of_atoms": 0.6, "formation_energy_eV_per_atom": -0.667, "structure_is_by_analogy": true}, {"formula": "TiSi", "space_group": "Pnma", "share_of_atoms": 0.4, "formation_energy_eV_per_atom": -0.796, "structure_is_from": "the Materials Project"}], "energy_above_that_mixture_meV_per_atom": 27}, "structure": {"cell": {"a": 6.354, "c": 3.592}, "sites": [["Ti", "4g", 0.1711, 0.6711, 0], ["Mn", "2b", 0, 0, 0.5], ["Si", "4h", 0.3695, 0.8695, 0.5]], "relaxed_in": "r²SCAN", "before_relaxation": {"source": "a calculated one from the Alexandria database", "space_group": "P4/mbm", "cell": {"a": 6.184, "c": 3.712}, "sites": [["Ti", "4g", 0.169, 0.669, 0], ["Mn", "2b", 0, 0, 0.5], ["Si", "4h", 0.3633, 0.8633, 0.5]]}}, "run_times": {"relaxation_and_ground_state": ["The learned potential PET-OMat, first guess at the structure, which DFT may not use (10 atoms): 11 s on 4 vCPUs (AMD EPYC).", "r²SCAN single point, 7 runs (10 atoms, spin-polarised): from 9 s (72 k-points) to 28 s (576 k-points) on 4 vCPUs (AMD EPYC), summing to 1.9 min.", "r²SCAN single point, 8 runs (spin-polarised): from 5 s (20 atoms, 150 k-points, light settings) to 31 s (20 atoms, 288 k-points) on 16 vCPUs, summing to 2.3 min.", "r²SCAN relaxation, 4 runs (spin-polarised): from 11 s (10 atoms, 252 k-points, 7 steps) to 30 s (20 atoms, 5×5×5 k-mesh, 6 steps) on 16 vCPUs (AMD EPYC), summing to 86 s.", "r²SCAN single point (10 atoms, 300 k-points, spin-polarised, light settings): 34 s on 4 vCPUs (AMD EPYC).", "r²SCAN single point with band energies (10 atoms, 576 k-points, bands at 163 k-points, spin-polarised): 15 s on 16 vCPUs (AMD EPYC).", "Together these used 74 vCPU-minutes."]}}